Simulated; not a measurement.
{"formula": "Ba3ZrTa4O15", "space_group": "P4/mbm", "property": "orbital make-up of the electronic states", "method": {"name": "r²SCAN, with Löwdin's projections of the states", "program": "our DFT code", "known_error": "In our tests on 61 crystals, our DFT code and VASP agreed within 0.05 eV on a centre and 1 point on a share nine times in ten, but another choice of orbitals often changes a share by 10 to 60% of itself, and typically moves a centre by 0.1 eV, or by 0.3 for an early metal's d and 0.7 for a metal's p."}, "notes": ["Our DFT code projects the states on free atoms' orbitals, made orthogonal by Löwdin's method, and our own script averages over energy, so counts and shares are approximate.", "A shell's centre is the mean energy of the middle 80% of its filled states, over all its element's atoms, and its marks are the means around their 10% and 90% points. Its count includes its share of the bonds, so a formally empty shell has one too.", "What a shell has below the lowest energy that is counted, as in the 2s bands of N, O and F, is left out, so its count can be short.", "Energies are from the valence-band top, and states are counted down to −12 eV, or −17 for Ba 5p. A shell may have gaps between its marks, so its centre is a mean and needn't be a level. Weight in a distant band can pull a mark far out, and the centre too.", "The shares of the highest filled and the lowest empty state are means over any states that are degenerate with them. Those within 0.3 eV can differ, since a flatter band nearby can outweigh that state.", "The rest of the states lies in shells that aren't named, such as most elements' outer s, or in no orbital, as between the atoms. Most metals' empty p shells aren't projected on, so their neighbours' counts and shares take in part of that weight.", "The empty d shell of Ba is projected on for the shares, and not for the counts.", "The d shell of Ba is wide enough to take in part of the neighbours' states, so its weight in the filled states can be too high.", "These states are calculated without spin–orbit coupling, which would split Ba 5p and Ta 5d.", "The remaining notes are on the crystal's structure and ground state.", "The gap in r²SCAN is typically 20 to 30% too narrow, by our tests."], "values": {"filled_shells": {"Ba 5p": {"electrons_per_atom": 5.9, "centre_eV": -10.86, "lower_mark_eV": -11.3, "upper_mark_eV": -9.0}, "Zr 4d": {"electrons_per_atom": 1.8, "centre_eV": -3.16, "lower_mark_eV": -4.8, "upper_mark_eV": -1.3}, "Ta 5d": {"electrons_per_atom": 2.3, "centre_eV": -3.99, "lower_mark_eV": -5.4, "upper_mark_eV": -2.3}, "O 2p": {"electrons_per_atom": 5.0, "centre_eV": -2.49, "lower_mark_eV": -4.8, "upper_mark_eV": -0.8}}, "shares_within_0.3_eV_of_the_valence_band_top_percent": {"O 2p": 94, "Zr 4d": 1, "the rest": 4}, "shares_within_0.3_eV_of_the_conduction_band_bottom_percent": {"Ta 5d": 87, "O 2p": 8, "Zr 4d": 2, "Ba 5d": 2, "the rest": 1}, "shares_of_the_highest_filled_state_percent": {"O 2p": 93, "Ta 5d": 1, "the rest": 6}, "shares_of_the_lowest_empty_state_percent": {"Ta 5d": 91, "O 2p": 5, "Zr 4d": 2, "Ba 5d": 1, "the rest": 1}}, "structure": {"cell": {"a": 12.717, "c": 3.997}, "sites": [["Ba", "2a", 0, 0, 0], ["Ba", "4g", 0.1702, 0.6702, 0], ["Zr", "2c", 0, 0.5, 0.5], ["Ta", "8j", 0.0747, 0.2135, 0.5], ["O", "2d", 0, 0.5, 0], ["O", "4h", 0.2832, 0.7832, 0.5], ["O", "8i", 0.0822, 0.2044, 0], ["O", "8j", 0.0105, 0.6646, 0.5], ["O", "8j", 0.0659, 0.8617, 0.5]], "relaxed_in": "r²SCAN", "starting_structure": "a calculated one from the Materials Project"}, "ground_state": {"method": "r²SCAN", "program": "our DFT code", "energy_above_hull_meV_per_atom": 21, "magnetic_order": "none"}, "notes_on_the_results": {"notes": ["The highest energy at which Ba 5p holds most of the states is −10.00 eV, and the next band begins 4.25 eV above that.", "The remaining notes are on the crystal's structure and ground state.", "The crystal's relaxation began in space group P4bm with 46 atoms in the primitive cell, and ended within 0.03 Å of the higher symmetry of space group P4/mbm."]}, "run_times": {"this_property": ["Our DFT code, r²SCAN single point with density of states, 2 runs (46 atoms, 63 k-points, 350-point k-mesh for the density of states): 4.2 to 4.3 min each on 16 vCPUs (Intel Xeon).", "Of these, the runs added for the analysis of the shells (methods run: r²SCAN) used 67 vCPU-minutes.", "Of these, the runs added for the analysis of the band edges (methods run: r²SCAN) used 69 vCPU-minutes.", "A calculation may also rest on runs that weren't added for it."]}}